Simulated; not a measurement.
{"formula": "CuS3O9", "space_group": "Cc", "property": "refractive index and optical absorption", "method": {"name": "r²SCAN by independent particles, moved to HSE06's gap, without excitons, local fields, phonons or spin–orbit coupling", "program": "dft", "known_error": "We have no test on magnets, and in our tests on 54 other crystals with direct gaps over 1.2 eV, it missed the refractive index measured below the gap by 3% on average."}, "notes": ["The onsets share the error of HSE06's gap. In our tests on nine magnetic oxides of copper, HSE06's gap was always wider than the measured one, by 1.4 eV on average.", "The remaining notes are on the crystal's structure and ground state.", "r²SCAN binds monovalent Cu in oxides too weakly against divalent Cu and the metal, by about 0.1 eV for each Cu atom in our test against measurement. So it makes Cu₂O unstable against CuO and Cu, though the real one is stable.", "r²SCAN can choose the wrong magnetic order, or give one to a crystal that really has none."], "caution": "Some of these results are doubtful; see the notes after them.", "structure": {"cell": {"a": 13.399, "b": 7.485, "c": 8.819, "beta": 126.75}, "sites": [["Cu", "4a", 0, 0.2422, 0], ["S", "4a", 0.1026, 0.457, 0.8038], ["S", "4a", 0.2379, 0.039, 0.7593], ["S", "4a", 0.364, 0.4897, 0.6234], ["O", "4a", 0.0514, 0.3308, 0.6548], ["O", "4a", 0.0801, 0.3531, 0.251], ["O", "4a", 0.0824, 0.4232, 0.947], ["O", "4a", 0.1643, 0.0405, 0.0726], ["O", "4a", 0.253, 0.4335, 0.9143], ["O", "4a", 0.3202, 0.3352, 0.6608], ["O", "4a", 0.3321, 0.0756, 0.4106], ["O", "4a", 0.3925, 0.3534, 0.2418], ["O", "4a", 0.4629, 0.46, 0.601]], "relaxed_in": "r²SCAN", "starting_structure": "a calculated one from the Alexandria database"}, "values": {"refractive_index_at_long_wavelengths": 1.66, "electronic_permittivity": 2.76, "refractive_index_at_589_nm": 1.69, "refractive_index_at_589_nm_by_polarisation": {"along a": 1.63, "along b": 1.68, "perpendicular to the ab plane": 1.75}, "birefringence_at_long_wavelengths": 0.114, "birefringence_at_589_nm": 0.123, "abbe_number": 30, "onset_of_direct_absorption_at_1_per_μm_eV": 3.95, "onset_above_band_gap_eV": 0.02, "onset_of_direct_absorption_at_10_per_μm_eV": 4.33, "direct_absorption_at_589_nm_per_μm": 0, "efficiency_of_an_ideal_solar_cell_0.5_μm_thick_by_direct_absorption_percent": 0.0}, "ground_state": {"method": "r²SCAN", "program": "dft", "energy_above_hull_meV_per_atom": 29, "magnetic_order": "antiferromagnetic"}, "notes_on_the_results": {"notes": ["Every transition is moved up by 2.54 eV, which makes the least direct gap 3.95 eV, as in HSE06. The band gap in HSE06 is 3.93 eV, and without phonons nothing is absorbed between the two.", "The transition across r²SCAN's least direct gap is forbidden or nearly so: its Kane energy 2|p|²/m is under 0.01 eV. No transition at that point up to 3.0 eV higher has a mean Kane energy of 1 eV.", "The polarisations' onsets lie close together: their spread, from where one reaches 1 per μm to where all do, is 0.02 eV.", "Up to 11 eV, the mean ε₂, smoothed, has 5 peaks, of which the lowest in energy and the most prominent are 1.4 at 4.4 eV, 1.4 at 4.8 eV, 0.92 at 6.7 eV and 1.4 at 8.2 eV.", "The shift exceeds the gap that it corrects, so the strength of the absorption near the edge is uncertain. Where that absorption is strong, the index is uncertain too, even at long wavelengths. In a magnet one shift for all transitions is crude, and those within an ion's own shell, which colour many such crystals, are missing. Local fields, which are strong in a molecule or a molecular ion, would lower the index most along its bonds, and can halve the birefringence.", "The remaining notes are on the crystal's structure and ground state.", "Without a U, the gap in r²SCAN of a compound with moments on an open d shell can be several times too narrow."]}, "run_times": {"this_property": ["HSE06 single point with band energies (52 atoms, 12 k-points, bands at 8 k-points, spin-polarised): 4.0 min on 32 vCPUs (AMD EPYC).", "r²SCAN single point with independent-particle optics, 2 runs (52 atoms, 64 k-points, spin-polarised): 5.3 min (1 k-point for the optics, 66 empty bands) and 83 min (152 empty bands) on 16 vCPUs (AMD EPYC).", "Together these used 26 vCPU-hours."]}}